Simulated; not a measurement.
{"material": "amorphous SiO₂/largely crystalline HfO₂ with an oxide layer of 50% Nb and 50% Tm, at 10.9×10¹⁴ cations/cm²", "family": "thinner and thicker dipole layers between amorphous silica and largely crystalline hafnia", "design": {"dopant": "Nb", "codopant": "Tm", "share": 50, "cations": 12}, "added_cations_1e14_per_cm2": {"Nb": 5.44, "Tm": 5.44}, "method": "Learned potentials made this structure. NEP89 quenched the two films, and PET-MAD relaxed them, and then, with every mass set to 25 u, melted the middle of the stack at 5000 K, held it at 3200 K for 4.5 ps, cooled it to 1400 K in 9 ps and then to 100 K, and relaxed it. r²SCAN in our DFT code at 500 eV (PAW, Γ point, dipole correction) then relaxed it for up to 12 steps, towards 0.12 eV/Å. Atoms tagged 0 stayed where the potentials put them, and those tagged 2 moved as one body. The undoped stacks' and crystalline oxides' values were calculated beforehand in our DFT code, with the same PAW files. A threshold shift is the vacuum step of a blank, which is the same stack with a layer of HfO₂, less this stack's. The learned potential is poor for open 4f shells, so it melted Lu in place of Tm, and only the DFT relaxation tells the two apart. There Tm is trivalent, with its 4f electrons held in the core, so their levels are left out of the gap. The blank's layer has as many cations as this one. What HSE06 adds to the blank is taken from a blank with eight. No cell was tested for whether bonds still join the silica to the hafnia.", "check_against_measurements": "At this dose the method failed its check. With La, Al and Y, mean shifts from the blank were 0.37 V off, where predicting no shift gives 0.29, though the three came out in the measured order. From the stack with no layer, which wasn't the check's zero, they were 0.20 V off. The measured values were interpolated or scaled from other doses, and the other elements and quantities are unchecked at this one. No measured shift was compared for Nb. No measured shift was compared for Tm.", "limits": "There is no silicon channel, gate metal or fixed charge, and the layer was put at the interface by hand. The potentials have no explicit long-range electrostatics. PET-MAD's energies favour large dipoles more than r²SCAN's do, so it probably exaggerates differences between layers. The slab's free faces can set its gap. The melt's height is fixed by an assumed volume for each oxide, which the added thickness mostly repeats.", "note": "This is one small glass. Its step scatters from glass to glass by 0.6 to 1.2 V, depending on the layer, so only the mean of many is a prediction. A state's shares are as our DFT code divides it among the atoms, and another division would give other shares.", "caution": "Some of these results are doubtful; see the notes after them.", "zero_of_the_shifts": "The blank only adds HfO₂ to HfO₂, which should shift nothing, yet its vacuum step lies 0.41 ± 0.05 V from that of the stack with no layer, for an unknown cause. So the zero of these shifts is unsure by about that much, and those from the blank were mostly more negative than the measured ones. This layer's mean shift is negative from the blank and positive from the stack with no layer, so the calculation doesn't show which way it moves a threshold.", "threshold_shift_of_all_cells_V": {"mean": -0.107, "standard_error": 0.078, "cells": 128, "mean_from_the_stack_with_no_layer": 0.303}, "r2SCAN": {"vacuum_step_hafnia_less_silica_eV": -2.159, "slab_gap_eV": 3.267, "highest_filled_state_shares": {"Si": 0.03, "O": 0.95, "Hf": 0.0, "Nb": 0.0, "Tm": 0.02}, "lowest_empty_state_shares": {"Si": 0.0, "O": 0.34, "Hf": 0.1, "Nb": 0.55, "Tm": 0.0}, "threshold_shift_V": 0.23, "largest_force_left_eV_per_angstrom": 0.122, "dopants": {"Nb": {"effective_coordination_number": 4.54, "oxygen_bond_angstrom": 1.916, "share_of_its_oxygens_on_Si": 0.3, "share_of_its_oxygens_on_Hf": 0.53}, "Tm": {"effective_coordination_number": 4.94, "oxygen_bond_angstrom": 2.195, "share_of_its_oxygens_on_Si": 0.64, "share_of_its_oxygens_on_Hf": 0.29}}, "Si_O_Si_bridges": 37, "oxygens_on_one_Si": 22, "O_O_bonds": 0}, "structure_from_the_learned_potentials": {"cell_angstrom": [10.5, 10.5, 31.0], "elements": "Si Si O O Si O O Si O Si Si Si O O O O Si Si O O O O Si O O O O O Si O Si O O O O O Si O Si O Si O O O O O O O O O Si O Si Si Si Si O Si O O O O O Si Si O O O O O O Si O Hf O Hf O O O O O O O O O Hf O Hf Hf O O O O O O Hf Hf O Hf Hf O O O O O O Hf Hf O Hf Hf Hf O O Hf O Hf O O Hf O Hf O O Hf Hf O Hf O O O O O O Hf O O O O Hf O Hf O O O Nb Tm Nb O O Tm O O O Tm O O Tm O O Nb O O O O Nb O O O O O Tm Nb O O O Nb O Tm O", "tags": "011000010001101000101101010110100101011010111000000101110001111011010101222121111121211212211212111121122221112122212222222212112221112211221111111111111111111111111111111111111111", "positions_angstrom": [[4.136, 7.156, 6.342], [7.052, 8.946, 12.184], [7.756, 2.909, 11.284], [8.192, 3.64, 8.66], [0.783, 10.255, 5.994], [3.46, 0.611, 9.026], [5.888, 6.121, 8.56], [4.489, 6.117, 11.592], [10.328, 5.417, 7.939], [1.398, 2.364, 6.487], [1.23, 7.497, 5.913], [2.544, 6.287, 13.988], [7.387, 7.67, 11.14], [1.045, 3.868, 6.063], [2.487, 2.822, 9.979], [9.166, 0.664, 8.859], [3.33, 0.616, 7.418], [4.938, 7.411, 8.957], [5.858, 5.589, 12.202], [4.761, 0.127, 6.879], [6.262, 4.146, 14.753], [2.85, 7.46, 15.075], [5.347, 4.935, 7.538], [3.066, 0.688, 11.639], [4.253, 4.158, 8.447], [8.408, 9.386, 12.931], [7.31, 9.97, 7.095], [1.148, 6.369, 9.964], [8.772, 6.987, 10.687], [4.71, 5.647, 6.222], [8.61, 3.684, 10.209], [0.608, 2.029, 7.868], [0.932, 1.259, 5.358], [0.982, 0.724, 10.101], [3.703, 7.352, 7.9], [3.592, 4.932, 10.941], [5.804, 9.42, 7.163], [4.985, 2.676, 10.51], [0.515, 0.109, 16.91], [8.168, 1.87, 6.713], [10.423, 1.619, 9.271], [9.794, 10.191, 6.59], [6.305, 10.098, 11.434], [1.024, 6.4, 13.549], [1.214, 3.619, 12.566], [0.265, 6.257, 5.469], [1.03, 7.616, 7.542], [5.348, 8.243, 6.095], [2.071, 10.156, 7.012], [5.714, 8.797, 8.667], [7.937, 3.423, 7.087], [10.089, 2.96, 10.148], [8.584, 0.428, 7.337], [2.526, 1.213, 10.202], [3.887, 3.663, 9.95], [1.944, 3.35, 13.916], [6.418, 3.913, 6.91], [10.377, 4.962, 6.376], [2.784, 7.264, 5.485], [4.548, 7.319, 10.507], [3.585, 6.766, 12.819], [8.874, 5.281, 10.67], [8.092, 2.268, 14.886], [0.256, 6.779, 8.707], [2.48, 0.299, 13.092], [0.798, 3.439, 15.13], [2.973, 2.084, 6.789], [9.353, 7.476, 9.258], [0.846, 8.879, 5.142], [7.514, 7.169, 21.974], [8.918, 4.305, 6.132], [6.472, 2.511, 14.876], [3.645, 0.232, 25.793], [10.265, 7.23, 24.33], [6.131, 1.98, 24.03], [8.639, 5.445, 21.7], [6.128, 5.479, 24.037], [2.259, 7.765, 21.796], [5.706, 1.651, 13.775], [4.545, 3.679, 22.191], [4.99, 7.182, 18.562], [4.77, 7.2, 22.09], [0.88, 8.978, 24.038], [1.622, 5.355, 21.536], [0.877, 5.481, 24.043], [9.003, 5.051, 18.374], [10.044, 2.12, 20.18], [2.352, 1.981, 25.422], [6.201, 7.266, 20.364], [8.893, 3.729, 25.798], [8.854, 1.985, 23.834], [5.324, 1.972, 19.998], [0.046, 8.848, 20.481], [3.607, 1.987, 23.838], [7.754, 0.37, 21.154], [10.264, 3.73, 24.327], [3.857, 1.871, 21.512], [2.688, 10.476, 20.786], [1.006, 3.737, 20.356], [8.783, 2.035, 21.73], [6.13, 8.979, 24.034], [5.234, 4.48, 17.953], [7.494, 3.627, 21.432], [3.605, 8.978, 23.841], [3.643, 3.729, 25.796], [8.851, 5.479, 23.842], [2.351, 5.479, 25.426], [3.82, 9.098, 21.706], [5.194, 9.095, 20.254], [8.795, 8.942, 21.614], [2.35, 8.978, 25.425], [0.797, 0.453, 20.276], [8.893, 0.232, 25.788], [8.892, 7.23, 25.8], [7.6, 8.978, 25.422], [9.996, 7.114, 22.186], [10.268, 0.23, 24.321], [6.452, 3.728, 25.848], [3.602, 5.479, 23.84], [7.602, 1.981, 25.418], [3.642, 7.229, 25.795], [5.018, 0.23, 24.324], [6.454, 0.232, 25.848], [1.202, 3.728, 25.854], [3.617, 5.404, 21.748], [7.6, 5.478, 25.425], [0.316, 10.213, 18.449], [4.624, 4.36, 16.089], [1.205, 0.231, 25.848], [1.202, 7.232, 25.858], [6.452, 7.23, 25.85], [10.08, 5.487, 20.125], [9.064, 7.045, 17.817], [2.113, 6.89, 19.233], [5.014, 3.729, 24.322], [8.854, 8.976, 23.84], [1.924, 2.332, 21.428], [10.011, 3.79, 22.172], [0.88, 1.982, 24.034], [5.014, 7.228, 24.324], [7.842, 3.439, 18.576], [6.264, 3.773, 19.68], [5.11, 5.444, 20.343], [0.454, 4.11, 18.155], [7.48, 9.658, 17.463], [4.606, 8.218, 14.727], [6.203, 1.62, 11.699], [8.673, 8.476, 16.729], [2.983, 4.65, 14.309], [1.071, 10.083, 13.194], [0.503, 5.385, 11.654], [3.151, 5.537, 16.898], [10.126, 0.262, 22.117], [5.58, 2.284, 16.223], [10.166, 8.56, 13.572], [7.727, 8.615, 19.936], [10.24, 9.46, 16.001], [3.976, 0.865, 15.611], [5.289, 6.471, 15.282], [8.289, 7.649, 15.133], [9.348, 3.699, 14.932], [10.369, 1.638, 16.735], [6.066, 8.214, 13.372], [4.804, 0.278, 22.285], [2.606, 1.822, 13.95], [0.944, 7.13, 20.704], [1.777, 1.978, 18.895], [8.898, 4.718, 16.331], [2.969, 4.385, 19.79], [4.932, 9.392, 16.037], [2.046, 0.481, 16.528], [6.945, 6.07, 13.879], [1.414, 2.694, 17.264], [9.8, 7.238, 11.912], [3.12, 2.915, 16.414], [8.9, 4.818, 13.616], [3.725, 5.861, 18.6], [3.632, 9.977, 13.912], [6.619, 10.397, 19.413], [7.558, 5.691, 19.785]]}, "structure_after_r2SCAN": {"cell_angstrom": [10.5, 10.5, 31.0], "elements": "Si Si O O Si O O Si O Si Si Si O O O O Si Si O O O O Si O O O O O Si O Si O O O O O Si O Si O Si O O O O O O O O O Si O Si Si Si Si O Si O O O O O Si Si O O O O O O Si O Hf O Hf O O O O O O O O O Hf O Hf Hf O O O O O O Hf Hf O Hf Hf O O O O O O Hf Hf O Hf Hf Hf O O Hf O Hf O O Hf O Hf O O Hf Hf O Hf O O O O O O Hf O O O O Hf O Hf O O O Nb Tm Nb O O Tm O O O Tm O O Tm O O Nb O O O O Nb O O O O O Tm Nb O O O Nb O Tm O", "tags": "011000010001101000101101010110100101011010111000000101110001111011010101222121111121211212211212111121122221112122212222222212112221112211221111111111111111111111111111111111111111", "positions_angstrom": [[4.136, 7.156, 6.342], [7.312, 8.942, 12.207], [7.833, 2.948, 11.289], [8.192, 3.64, 8.66], [0.783, 10.255, 5.994], [3.46, 0.611, 9.026], [5.888, 6.121, 8.56], [4.623, 6.084, 11.588], [10.328, 5.417, 7.939], [1.398, 2.364, 6.487], [1.23, 7.497, 5.913], [2.829, 6.223, 14.019], [7.564, 7.571, 11.269], [1.045, 3.868, 6.063], [2.525, 2.814, 10.096], [9.166, 0.664, 8.859], [3.33, 0.616, 7.418], [4.938, 7.411, 8.957], [5.996, 5.504, 12.118], [4.761, 0.127, 6.879], [6.752, 4.069, 14.61], [3.207, 7.289, 15.185], [5.347, 4.935, 7.538], [3.2, 0.603, 11.601], [4.253, 4.158, 8.447], [8.694, 9.402, 12.873], [7.31, 9.97, 7.095], [1.142, 6.309, 9.954], [8.932, 6.956, 10.712], [4.71, 5.647, 6.222], [8.673, 3.697, 10.188], [0.608, 2.029, 7.868], [0.932, 1.259, 5.358], [1.011, 0.718, 10.12], [3.703, 7.352, 7.9], [3.62, 4.926, 11.0], [5.804, 9.42, 7.163], [5.051, 2.706, 10.487], [1.267, -0.142, 16.999], [8.168, 1.87, 6.713], [10.447, 1.594, 9.271], [9.794, 10.191, 6.59], [6.528, 10.034, 11.393], [1.319, 6.379, 13.539], [1.037, 3.521, 13.057], [0.265, 6.257, 5.469], [1.03, 7.616, 7.542], [5.348, 8.243, 6.095], [2.071, 10.156, 7.012], [5.714, 8.797, 8.667], [7.937, 3.423, 7.087], [10.14, 2.949, 10.147], [8.584, 0.428, 7.337], [2.563, 1.185, 10.233], [3.922, 3.669, 9.966], [2.267, 3.249, 14.081], [6.418, 3.913, 6.91], [10.377, 4.962, 6.376], [2.784, 7.264, 5.485], [4.601, 7.3, 10.516], [3.87, 6.781, 12.885], [8.981, 5.271, 10.654], [8.694, 2.29, 14.646], [0.256, 6.779, 8.707], [2.784, 0.224, 13.124], [1.34, 3.264, 15.435], [2.973, 2.084, 6.789], [9.398, 7.517, 9.272], [0.846, 8.879, 5.142], [8.4, 6.956, 22.009], [8.918, 4.305, 6.132], [7.07, 2.457, 14.752], [4.526, 0.027, 25.842], [11.146, 7.024, 24.379], [7.012, 1.775, 24.079], [9.516, 5.235, 21.711], [7.009, 5.274, 24.086], [3.153, 7.515, 21.897], [6.175, 1.555, 13.757], [5.4, 3.489, 22.241], [5.896, 6.962, 18.59], [5.666, 6.995, 22.147], [1.76, 8.773, 24.087], [2.466, 5.138, 21.589], [1.758, 5.275, 24.092], [9.822, 4.832, 18.301], [10.899, 1.894, 20.224], [3.233, 1.776, 25.471], [7.089, 7.065, 20.402], [9.774, 3.524, 25.848], [9.735, 1.78, 23.883], [6.193, 1.782, 20.06], [0.925, 8.638, 20.583], [4.488, 1.782, 23.887], [8.622, 0.162, 21.256], [11.145, 3.525, 24.376], [4.725, 1.671, 21.576], [3.569, 10.27, 20.86], [1.848, 3.535, 20.373], [9.66, 1.827, 21.782], [7.01, 8.774, 24.084], [6.02, 4.276, 17.959], [8.375, 3.41, 21.442], [4.486, 8.773, 23.89], [4.524, 3.524, 25.845], [9.732, 5.274, 23.891], [3.232, 5.273, 25.476], [4.69, 8.885, 21.76], [6.052, 8.877, 20.308], [9.673, 8.751, 21.667], [3.231, 8.773, 25.474], [1.698, 0.261, 20.312], [9.774, 0.027, 25.838], [9.773, 7.024, 25.849], [8.481, 8.773, 25.472], [10.876, 6.896, 22.253], [11.149, 0.025, 24.37], [7.333, 3.523, 25.897], [4.483, 5.274, 23.889], [8.482, 1.776, 25.468], [4.523, 7.024, 25.844], [5.898, 0.025, 24.373], [7.335, 0.026, 25.897], [2.083, 3.523, 25.903], [4.47, 5.221, 21.795], [8.48, 5.273, 25.474], [1.315, 9.902, 18.533], [5.298, 4.202, 16.14], [2.086, 0.026, 25.897], [2.083, 7.027, 25.907], [7.332, 7.025, 25.9], [10.927, 5.327, 20.131], [9.698, 6.814, 17.76], [3.019, 6.752, 19.327], [5.895, 3.524, 24.372], [9.735, 8.771, 23.889], [2.796, 2.126, 21.442], [10.885, 3.59, 22.207], [1.761, 1.776, 24.084], [5.895, 7.022, 24.373], [8.645, 3.251, 18.557], [7.107, 3.604, 19.696], [5.952, 5.259, 20.381], [1.211, 3.881, 18.223], [8.173, 9.489, 17.518], [4.953, 8.073, 14.744], [6.315, 1.576, 11.607], [9.314, 8.294, 16.738], [3.25, 4.586, 14.203], [1.367, 10.054, 13.304], [0.626, 5.309, 11.707], [3.901, 5.385, 16.984], [11.014, 0.071, 22.18], [6.297, 2.183, 16.16], [10.431, 8.501, 13.55], [8.597, 8.446, 19.992], [10.916, 9.249, 16.121], [4.63, 0.8, 15.459], [5.761, 6.377, 15.219], [8.871, 7.628, 15.083], [9.963, 3.712, 14.65], [11.037, 1.339, 17.003], [6.385, 8.19, 13.4], [5.683, 0.069, 22.334], [2.994, 1.788, 13.876], [1.818, 6.912, 20.786], [2.616, 1.794, 18.928], [9.632, 4.531, 16.232], [3.817, 4.22, 19.843], [5.371, 9.289, 15.99], [2.715, 0.375, 16.462], [7.291, 6.023, 13.652], [2.099, 2.435, 17.273], [10.002, 7.175, 11.906], [3.788, 2.774, 16.329], [9.299, 4.93, 13.48], [4.567, 5.697, 18.66], [3.988, 9.901, 13.858], [7.448, 10.233, 19.499], [8.404, 5.468, 19.817]]}, "notes_on_the_results": {"known_limit": "Where our DFT code holds a lanthanide's 4f shell in the core, it uses pslibrary's PAW files with an added f projector. That projector was set by agreement with VASP, so a repeat in VASP isn't wholly independent. "}, "run_times": ["melt and quench of 2 cells with the learned potential PET-MAD, 64 runs (180 atoms): 2,581 to 5,042 s each on 4 vCPUs (AMD EPYC, Intel Xeon).", "r²SCAN relaxation in our DFT code, 128 runs (180 atoms): 157 to 736 s each on 16 vCPUs (AMD EPYC, Intel Xeon).", "HSE06 single point in our DFT code, 4 runs (180 atoms): 952 to 1,019 s each on 16 vCPUs (AMD EPYC)."]}